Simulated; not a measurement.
{"formula": "Bi2Se2S", "space_group": "R3m", "property": "point defect", "of": {"defect": "S on Bi's site", "site": ["Bi", "3a", 0, 0, 0.1981]}, "method": {"name": "HSE06 supercell at one k-point, with the atoms held where r²SCAN+rVV10 left them after a search in PBEsol, and corrected for its size", "program": "VASP 6.6.1, with our DFT code for the band gap and the permittivities, our DFT code for the step to the valence-band top, and pydefect 0.10.1 for the correction", "known_error": "This sort of defect wasn't checked systematically, but donors' levels deeper than 0.1 eV were 0.3 eV from measured ones on average, and anion vacancies' 0.5 eV. Any check of this hybrid's levels against measurement, here or in the notes, used r²SCAN's step from the supercell's highest filled level to the valence-band top. None was repeated with the hybrid's own step, which is used here. That step is calculated in our DFT code, and is taken to be the same in VASP."}, "notes": ["Charges from +1 to −1 were calculated, in a supercell of 50 atoms whose images lie 10.9 Å apart. There, at one mean-value k-point, away from Γ, VASP relaxed twelve defect structures with PBEsol, and then, with r²SCAN+rVV10, the best at each charge that the defect held. A relaxation stops, often at its first step in the second functional, once it is predicted to gain under 4 meV more in the first or 8 meV in the second, and that gain is counted. One that runs out of steps may have up to 50 meV left. The size correction (after Kumagai and Oba) uses a static permittivity of 13 to 83 by axis. Of two sites it is on the one that is lowest at a charge of +1, by 0.15 eV in PBEsol. Its other charges were started only there, and on another site its levels may differ.", "Only the nearest neighbours are listed, so longer bonds may be left out.", "The remaining notes are on the crystal's structure and ground state.", "The ground state's two gaps alone don't show whether spin–orbit coupling has inverted the bands.", "Without spin–orbit coupling, the gap in r²SCAN+rVV10 of a compound of Pb, Bi or Po can be far wider than the real one, as it is in PbTe and Bi₂Te₃.", "With spin–orbit coupling a gap in r²SCAN+rVV10 is usually too narrow, unless the bands are inverted, so it needn't be nearer the real one than the gap without."], "structure": {"cell": {"a": 4.104, "c": 28.899}, "sites": [["Bi", "3a", 0, 0, 0], ["Bi", "3a", 0, 0, 0.1981], ["Se", "3a", 0, 0, 0.3876], ["Se", "3a", 0, 0, 0.5985], ["S", "3a", 0, 0, 0.8168]], "relaxed_in": "r²SCAN+rVV10", "starting_structure": "a calculated one from the Open Quantum Materials Database"}, "values": {"host_band_gap_eV": 1.11, "stable_charges": [1, -1], "transition_levels": [{"charges": "+1/-1", "above_valence_band_eV": 0.58, "below_conduction_band_eV": 0.53}]}, "ground_state": {"method": "r²SCAN+rVV10", "program": "our DFT code", "energy_above_hull_meV_per_atom": 23, "magnetic_order": "none"}, "notes_on_the_results": {"notes": ["VASP then ran HSE06 on three of the defect's structures and on the perfect cell, with the atoms held. Those are the states that were stable in r²SCAN or might become so, and the hybrid hasn't tested any other charge. The valence-band top is the perfect cell's highest level, moved by HSE06's own step from its k-point to the true top, and the gap of 1.1 eV is HSE06's by our DFT code. These values leave out spin–orbit coupling, which narrows the ground state's gap by 0.65 eV. The step from the perfect cell's highest filled level to the valence-band top is 0.24 eV, by two HSE06 runs in our DFT code on r²SCAN+rVV10's structures: the perfect supercell at its one k-point, and the crystal's own cell on a k-mesh. Having only one k-point shifts that level, usually downwards through the exact exchange, and counting the step from it cancels that error.", "As the Fermi level rises through the gap, the defect's charge goes from +1 to −1. (+1/−1) lies 0.58 eV above the valence-band top and 0.53 eV below the conduction-band bottom. It takes more than one electron at once (negative U), and there the charge 0 lies 0.16 eV higher.", "Counting from the valence-band top, the study from r²SCAN+rVV10's energies, in the same gap, has (+1/−1) at 0.52 eV.", "At a charge of +1, it has 3 S at 2.09 Å, where Bi had 3 S at 2.75 Å and 3 Se at 3.06 Å (of which 3 Se are now 3.39 Å away), and lies 0.4 Å off the site. At a charge of −1, it has 2 S at 2.06 Å, where Bi had 3 S at 2.75 Å and 3 Se at 3.06 Å (of which 3 Se are now 3.29 to 3.60 Å away and 1 S is now 3.33 Å away), and lies 0.7 Å off the site.", "The remaining notes are on the crystal's structure and ground state.", "The crystal lies 23 meV per atom above another structure of this formula, one built by analogy with a form of Bi₂Te₂S, in space group R-3m."]}, "run_times": {"this_property": ["Our DFT code, r²SCAN single point, 2 runs (5 atoms): 7 s (100 k-points) and 9 s (338 k-points) on 4 vCPUs (AMD EPYC).", "Our DFT code, r²SCAN single point with band energies, 2 runs (5 atoms, 200 k-points): 10 s (bands at 7 k-points) and 19 s (bands at 104 k-points) on 4 vCPUs (AMD EPYC).", "Our DFT code, HSE06 single point with band energies (5 atoms, 121 k-points, bands at 5 k-points): 90 s on 16 vCPUs (AMD EPYC).", "Our DFT code, r²SCAN single point with band energies (5 atoms, 144 k-points, bands at 4 k-points): 7 s on 4 vCPUs (AMD EPYC).", "Our DFT code, r²SCAN DFPT Γ-point phonons, permittivity and Born charges with their ground state (5 atoms, 200 k-points, 675-point k-mesh for the density and further k-points of its own for the field's response): 69 s on 16 vCPUs (AMD EPYC).", "pydefect, finite-size charge corrections, 13 runs: 2 to 3 s each on 4 vCPUs, summing to 34 s.", "Our DFT code, HSE06 single point of the perfect supercell for the step to the valence-band top (50 atoms, 1 k-point): 14 s on 16 vCPUs (Intel Xeon).", "Our DFT code, HSE06 single point with band edges for the step to the valence-band top (5 atoms, 147 k-points): 9 s on 16 vCPUs (Intel Xeon).", "Its runs, timed or not, include those on the perfect crystal, and the semilocal search for the defect's structures."]}}